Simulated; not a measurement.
{"formula": "La2MnNiGe4", "space_group": "Amm2", "property": "relaxed structure and formation energy", "method": {"name": "r²SCAN", "program": "dft", "known_error": "On magnetic metals in our tests, it missed measured formation enthalpies by 0.08 eV per atom and volumes by 2% on average. Its competing phases and elements may have used any of our builds. Put on one zero, their energies agreed within 0.13 meV per atom in nine of ten, but about one magnetic run in fifty ended in another state."}, "notes": ["A learned potential took the relaxation's first steps, and DFT finished it. No distortion of lower symmetry was looked for, except any that an order of spins or orbitals brings, so the crystal may be unstable against one.", "The hull is built from a list of measured and predicted phases of these elements, in the same method. Most of those were relaxed by a learned potential and then loosely by DFT, which in a few left the potential's cell as it was.", "In our tests the cohesive energies of 22 transition metals missed by 0.4 eV per atom on average, and a compound carries its elements' errors in proportion.", "The states at the Fermi level are averaged over about 0.1 eV.", "A label such as La1 counts that element's sites, in the structure's order.", "Our list of phases has no other structure of this formula, so none was compared.", "r²SCAN can give a metal moments that are too large, or that the real one lacks, and can choose the wrong order."], "caution": "Some of these results are doubtful; see the notes after them.", "structure": {"cell": {"a": 4.297, "b": 4.44, "c": 17.062}, "sites": [["La", "2a", 0, 0, 0], ["La", "2b", 0.5, 0, 0.2137], ["Mn", "2a", 0, 0, 0.7881], ["Ni", "2b", 0.5, 0, 0.4236], ["Ge", "2a", 0, 0, 0.3602], ["Ge", "2a", 0, 0, 0.6441], ["Ge", "2b", 0.5, 0, 0.5611], ["Ge", "2b", 0.5, 0, 0.8634]], "relaxed_in": "r²SCAN", "before_relaxation": {"source": "a calculated one from the Open Quantum Materials Database", "space_group": "Amm2", "cell": {"a": 4.327, "b": 4.406, "c": 16.906}, "sites": [["La", "2a", 0, 0, 0], ["La", "2b", 0.5, 0, 0.2155], ["Mn", "2a", 0, 0, 0.7927], ["Ni", "2b", 0.5, 0, 0.4256], ["Ge", "2a", 0, 0, 0.3595], ["Ge", "2a", 0, 0, 0.6491], ["Ge", "2b", 0.5, 0, 0.5642], ["Ge", "2b", 0.5, 0, 0.8611]]}}, "values": {"formation_energy_eV_per_atom": -0.702, "energy_above_hull_meV_per_atom": 50, "cohesive_energy_eV_per_atom": 4.61, "band_gap_eV": 0.0, "states_at_fermi_level_per_eV_per_atom": 0.48, "unenhanced_sommerfeld_coefficient_mJ_per_K2_per_mol_of_atoms": 1.14, "density_g_per_cm3": 6.96, "volume_Å3_per_atom": 20.35, "magnetic_order": "antiferromagnetic", "kind_of_order_is_decided_in_this_method": true, "net_moment_μB_per_formula_unit": 0.0, "dimensions_of_bonding": 3, "is_polar": true, "nearest_neighbours_Å": {"Ni–Ge": 2.35, "Mn–Ge": 2.46, "La–Ge": 3.17}, "neighbours": {"La1": "10 Ge (2 at 3.17, 6 at 3.26 and 2 at 3.31 Å) and 4 Ni at 3.35 Å", "La2": "10 Ge at 3.30 to 3.42 Å and 4 Mn at 3.34 Å", "Mn": "5 Ge (1 at 2.46, 2 at 2.50 and 2 at 2.54 Å) and 4 La at 3.34 Å", "Ni": "5 Ge (1 at 2.35, 2 at 2.41 and 2 at 2.45 Å) and 4 La at 3.35 Å", "Ge1 and Ge4": "2 Ni at 2.41 to 2.45 Å, 2 Mn at 2.50 to 2.54 Å, 4 Ge at 3.09 Å and 4 La at 3.17 to 3.38 Å", "Ge2": "1 Mn at 2.46 Å, 2 Ge at 2.57 Å and 6 La at 3.31 Å", "Ge3": "1 Ni at 2.35 Å, 2 Ge at 2.57 Å and 6 La (4 at 3.26 and 2 at 3.42 Å)"}, "shortest_distances_of_other_pairs_Å": {"Mn–Ni": 3.86}, "lowest_mixture_of_other_formulas": [{"formula": "LaNiGe2", "space_group": "Cmcm", "share_of_atoms": 0.5, "formation_energy_eV_per_atom": -0.809, "structure_is_from": "the Materials Project"}, {"formula": "LaMn2Ge2", "space_group": "I4/mmm", "share_of_atoms": 0.312, "formation_energy_eV_per_atom": -0.653, "structure_is_from": "the Materials Project"}, {"formula": "La6Ge11", "space_group": "P2_1/c", "share_of_atoms": 0.177, "formation_energy_eV_per_atom": -0.808, "structure_is_from": "the Materials Project"}, {"formula": "Ge", "share_of_atoms": 0.01}], "energy_above_that_mixture_meV_per_atom": 50}, "notes_on_the_results": {"notes": ["The formation energy is relative to double hcp La, antiferromagnetic δ-Mn (lower in r²SCAN than its usual form), ferromagnetic fcc Ni and diamond Ge.", "In its magnetic order, a distortion shifts atoms by up to 0.02 Å, which is averaged out in the structure that is given."]}, "run_times": {"relaxation_and_ground_state": ["The learned potential PET-OMat, first guess at the structure, which DFT may not use (8 atoms): 9 s on 4 vCPUs (AMD EPYC).", "r²SCAN single point, 5 runs (8 atoms, spin-polarised): from 16 s (64 k-points) to 35 s (270 k-points, light settings) on 4 vCPUs (AMD EPYC), summing to 2.3 min.", "r²SCAN single point, 11 runs (spin-polarised): from 19 s (8 atoms, 512 k-points) to 80 s (32 atoms, 96 k-points, light settings) on 16 vCPUs (AMD EPYC), summing to 6.6 min.", "r²SCAN relaxation, 4 runs (spin-polarised): from 22 s (8 atoms, 280 k-points, 5 steps) to 75 s (16 atoms, 147 k-points, 6 steps) on 16 vCPUs (AMD EPYC), summing to 3.1 min.", "r²SCAN single point with band energies (16 atoms, 288 k-points, bands at 211 k-points, spin-polarised): 2.2 min on 16 vCPUs (AMD EPYC).", "Together these used 3.3 vCPU-hours."]}}